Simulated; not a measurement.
{"formula": "Ba5Hf4S13", "space_group": "I4/mmm", "property": "surface energy and band edges", "of": {"face": "(1 0 2)", "termination": "BaS, with HfS2 at 0.22 Å beneath it as cut"}, "method": {"name": "r²SCAN+rVV10 on a slab", "program": "dft", "known_error": "In our r²SCAN tests on ten faces, ionisation energies were 0.8 eV too low on average and up to 1.7 (MgO and ZnO), and seven faces' affinities 0.4 eV off on average and up to 1.2; the surface energy is untested."}, "notes": ["The band edges given are the crystal's own.", "The surface stress is rough: in our test on one face of a metal, it went from 0.8 to 1.9 N/m with the mesh and the thickness.", "The cut breaks 17.3 Ba–S (3.30 to 3.55 Å) and 4.3 Hf–S (2.48 to 2.56 Å) bonds per nm², for the two new faces together.", "The slab is bare and stoichiometric. A learned potential (PET-OMat) chose its cut and starting positions, from which r²SCAN+rVV10 relaxed it, with its middle held. A reconstruction may have been missed.", "The values leave out spin–orbit coupling."], "caution": "Some of these results are doubtful; see the notes after them.", "structure": {"cell": {"a": 4.965, "c": 45.407}, "sites": [["Ba", "2a", 0, 0, 0], ["Ba", "4e", 0, 0, 0.1072], ["Ba", "4e", 0, 0, 0.211], ["Hf", "4e", 0, 0, 0.3339], ["Hf", "4e", 0, 0, 0.4449], ["S", "2b", 0, 0, 0.5], ["S", "4e", 0, 0, 0.2792], ["S", "4e", 0, 0, 0.3903], ["S", "8g", 0, 0.5, 0.0546], ["S", "8g", 0, 0.5, 0.1632]], "relaxed_in": "r²SCAN+rVV10", "starting_structure": "a calculated one from the Materials Project", "slab": {"atoms": 176, "thickness_A": 19.4, "surface_cell": {"a": 4.97, "b": 46.48, "gamma": 90.0}}}, "values": {"surface_energy_J_per_m2": 0.81, "ionisation_energy_eV": 4.92, "electron_affinity_eV": 4.01, "work_function_eV": 4.03, "gap_at_face_eV": 0.0, "tensile_surface_stress_averaged_over_directions_N_per_m": 0.7, "outer_atoms_move_out_from_slab_middle_A": {"Ba": -0.41, "S": -0.34}}, "ground_state": {"method": "r²SCAN+rVV10", "program": "dft", "energy_above_hull_meV_per_atom": 14, "magnetic_order": "none"}, "notes_on_the_results": {"notes": ["The surface energy isn't converged with thickness: a thinner slab gives 0.88 J/m².", "The face has states of its own at the Fermi level. Moments or a larger reconstruction could open a gap and lower the energy.", "A calculation of the band edges in HSE06 failed.", "The remaining notes are on the crystal's structure and ground state.", "At its size, the gap in r²SCAN+rVV10 is typically 20 to 40% too narrow, by our tests, and can be under half the real one."]}, "run_times": {"this_property": ["The learned potential PET-OMat, first guess at the structure, which DFT may not use (22 atoms): 10 s on 4 vCPUs (Intel Xeon).", "The learned potential PET-OMat, screening and relaxations of candidate slabs, 5 runs: from 69 s (at most 128 atoms, 1 face) to 6.0 min (at most 200 atoms, 1 face) on 16 vCPUs, summing to 15 min.", "r²SCAN+rVV10 relaxation in a fixed cell (22 atoms, 25 k-points, cell with vacuum, 5 steps): 22 s on 4 vCPUs (AMD EPYC 9R45).", "r²SCAN+rVV10 single point (22 atoms, 36 k-points, cell with vacuum): 29 s on 4 vCPUs (Intel Xeon 6975P-C).", "r²SCAN+rVV10 single point (22 atoms, 72 k-points): 12 s on 16 vCPUs (AMD EPYC).", "r²SCAN+rVV10 relaxation in a fixed cell, 6 runs (cell with vacuum): from 24 s (44 atoms, 25 k-points, 2 steps) to 8.9 min (176 atoms, 8 k-points, 7 steps) on 16 vCPUs (AMD EPYC), summing to 22 min.", "r²SCAN+rVV10 single point, 15 runs: from 18 s (22 atoms, 84 k-points) to 14 min (110 atoms, 33 k-points, cell with vacuum) on 16 vCPUs (AMD EPYC), summing to 64 min.", "r²SCAN+rVV10 single point (22 atoms, 16 k-points, cell with vacuum): 17 s on 4 vCPUs (AMD EPYC).", "r²SCAN+rVV10 single point with band energies, 2 runs (cell with vacuum): 54 s (44 atoms, 36 k-points, bands at 17 k-points) and 12 min (176 atoms, 6 k-points, bands at 13 k-points) on 16 vCPUs (AMD EPYC).", "r²SCAN+rVV10 single point with band energies (22 atoms, 49 k-points, bands at 1 k-point): 20 s on 4 vCPUs (AMD EPYC).", "HSE06 single point with band energies (22 atoms, 49 k-points, bands at 1 k-point): 65 s on 32 vCPUs (AMD EPYC).", "HSE06 single point (22 atoms, 16 k-points, cell with vacuum): 47 s on 16 vCPUs (AMD EPYC).", "HSE06 single point, out of memory, 2 runs (110 atoms, cell with vacuum): 19 s (4 k-points) and 72 s (5 k-points) on 16 vCPUs (AMD EPYC).", "Together these used 32 vCPU-hours.", "These runs were for 5 cuts of its faces together."]}}